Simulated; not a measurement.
{"formula": "Rb2ZrSeS2", "space_group": "Cmcm", "property": "band gap under pressure", "method": {"name": "r²SCAN+rVV10, from cells of slightly less and more volume with the shape and atoms relaxed, at 0 K", "program": "dft", "known_error": "In our tests of r²SCAN on nine mostly stiff crystals without moments, the gap's dE/d ln V was on average 1.0 eV from the measured one and its dE/dP 7 meV per GPa, though a soft crystal's error per GPa can be many times that."}, "notes": ["The remaining notes are on the crystal's structure and ground state.", "The gap in r²SCAN+rVV10 is typically 20 to 30% too narrow, by our tests."], "structure": {"cell": {"a": 12.11, "b": 9.077, "c": 6.818}, "sites": [["Rb", "8g", 0.1601, 0.1713, 0.25], ["Zr", "4c", 0, 0.5812, 0.25], ["Se", "4c", 0, 0.8547, 0.25], ["S", "8e", 0.3586, 0, 0]], "relaxed_in": "r²SCAN+rVV10", "starting_structure": "a guess, made by putting other elements into another crystal's structure, and relaxing or resizing it with learned potentials"}, "values": {"gap_slope_with_pressure_meV_per_GPa": -54.6, "gap_slope_with_log_volume_eV": 1.36, "least_direct_gap_slope_with_log_volume_eV": 1.36, "hydrostatic_bulk_modulus_GPa": 25.0}, "ground_state": {"method": "r²SCAN+rVV10", "program": "dft", "energy_above_hull_meV_per_atom": 0, "band_gap_eV": 1.86, "magnetic_order": "none"}, "notes_on_the_results": {"notes": ["With 2% less and more volume (steps of 0.02 in ln V), and the shape and atoms relaxed, the pressure changes by +0.52 and −0.48 GPa, which is a bulk modulus of 25.0 GPa. Each 1% of volume changes a by 0.56%, b by 0.22% and c by 0.23%.", "The r²SCAN+rVV10 gap changes by −28 meV when squeezed and by +26 meV when stretched, so dE/d ln V is 1.36 eV and dE/dP is −54.6 meV per GPa.", "The gap stays direct, so the least direct gap has nearly the same slope.", "The remaining notes are on the crystal's structure and ground state.", "The crystal's relaxation began in space group C2/c with 12 atoms in the primitive cell, and ended within 0.03 Å of the higher symmetry of space group Cmcm."]}, "run_times": {"this_property": ["r²SCAN+rVV10 relaxation in a fixed cell, 6 runs (12 atoms, 96 k-points): from 8 s (5 steps) to 18 s (4 steps) on 16 vCPUs, summing to 82 s.", "r²SCAN+rVV10 single point with band energies, 3 runs (12 atoms, 36 k-points, bands at 52 k-points): 7 to 19 s each on 16 vCPUs, summing to 36 s.", "Together these used 31 vCPU-minutes."]}}